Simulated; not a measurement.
{"formula": "CaH4P2O8", "space_group": "P-1", "property": "effective masses", "method": {"name": "r²SCAN without spin–orbit coupling or phonons, as the bare bands' conductivity masses, averaged over each edge's carriers at 300 K", "program": "The DFT code and BoltzTraP2 26.3.1", "known_error": "We have no test on bands as narrow as its holes', whose masses depend strongly on the functional, and whose real carriers often hop as small polarons, while in our tests the electrons' masses of 12 semiconductors were 8% off HSE06's."}, "notes": ["A carrier's mass is the harmonic mean over directions.", "The distance to the next band is the least at one k-point, among the states within 0.1 eV of the edge.", "Values are capped at 50 mₑ. A heavier mass is only rough, and the interpolation's noise can make it far too light.", "Coordinates of k are in the reciprocal axes of the conventional cell.", "The remaining notes are on the crystal's structure and ground state.", "The gap in r²SCAN is typically 20 to 30% too narrow, by our tests."], "caution": "The crystal's structure or ground state is in some doubt; see the notes after the results.", "values": {"electron_mass_mₑ": 0.52, "electron_masses_by_direction_mₑ": {"at 14° from [1−10]": 0.51, "at 4° from c": 0.52, "at 27° from [110]": 0.53}, "electron_density_of_states_mass_mₑ": 0.52, "effective_density_of_conduction_states_at_300_K_per_cm3": 9.3e+18, "conduction_bottom_at": "Γ", "distance_to_the_next_conduction_band_eV": 1.6, "hole_mass_mₑ": 7.7, "hole_masses_by_direction_mₑ": {"at 5° from [111]": 3.2, "at 12° from a": 17, "at 10° from [1−11]": "over 50"}, "hole_density_of_states_mass_mₑ": 11, "effective_density_of_valence_states_at_300_K_per_cm3": 8.8e+20, "valence_top_at": "zone-boundary point k = (0, 0, 0.5)", "distance_to_the_next_valence_band_eV": 0.01}, "structure": {"cell": {"a": 5.551, "b": 7.545, "c": 8.225, "alpha": 110.09, "beta": 109.1, "gamma": 93.41}, "sites": [["Ca", "2i", 0.1872, 0.8133, 0.4177], ["H", "1a", 0, 0, 0], ["H", "1h", 0.5, 0.5, 0.5], ["H", "2i", 0.1434, 0.6242, 0.7705], ["H", "2i", 0.2384, 0.4834, 0.0087], ["H", "2i", 0.4124, 0.1766, 0.0629], ["P", "2i", 0.1725, 0.2345, 0.3116], ["P", "2i", 0.4833, 0.2429, 0.8418], ["O", "2i", 0.0346, 0.4159, 0.3218], ["O", "2i", 0.0416, 0.1023, 0.3725], ["O", "2i", 0.1623, 0.1376, 0.1111], ["O", "2i", 0.2338, 0.3194, 0.8141], ["O", "2i", 0.2784, 0.6032, 0.1227], ["O", "2i", 0.4353, 0.7887, 0.968], ["O", "2i", 0.4561, 0.3286, 0.4423], ["O", "2i", 0.4886, 0.073, 0.6814]], "relaxed_in": "r²SCAN", "starting_structure": "a calculated one from the Materials Project"}, "ground_state": {"method": "r²SCAN", "program": "dft", "energy_above_hull_meV_per_atom": 0, "magnetic_order": "none"}, "notes_on_the_results": {"notes": ["Holes, whose edge lies at the zone-boundary point k = (0, 0, 0.5): 3.19 mₑ at 5° from [111], 16.8 at 12° from a and 60 at 10° from [1−11], with a harmonic mean of 7.71. Their density-of-states mass, with all bands and valleys, is 10.7 mₑ. At the edge's own wavevector, the next band lies 0.05 eV lower. Among the states within 0.1 eV of the edge, that vertical distance falls to about 0.01 eV.", "The remaining notes are on the crystal's structure and ground state.", "Learned potentials relaxed some other structures of this formula and put them higher, and DFT didn't calculate them, so one may still be lower."]}, "run_times": {"this_property": ["r²SCAN single point with band energies, 6 runs (30 atoms, 36 k-points): from 6 s (bands at 1 k-point) to 35 s (bands at 304 k-points) on 16 vCPUs, summing to 1.9 min.", "BoltzTraP2, band interpolation and Boltzmann transport (30 atoms, 8 bands, 618 irreducible k-points): 12 s on 4 vCPUs (AMD EPYC).", "Together these used 32 vCPU-minutes."]}}